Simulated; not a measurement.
{"formula": "Cs2Ti5O11", "space_group": "C2/m", "property": "electric field gradients and quadrupole couplings", "method": {"name": "r²SCAN", "program": "dft", "known_error": "In our tests on 74 crystals, 83 quadrupole couplings of various elements lay typically 10% from the measured ones, and within 25% four times in five, though small ones can be far off."}, "notes": ["The gradients are for atoms at rest. Vzz is the tensor's principal value of largest size. A coupling is the size of eQVzz/h, for the isotope's tabulated quadrupole moment Q (Stone, IAEA, INDC(NDS)-0833, 2021). A site's number counts its element's sites in the structure's order.", "The remaining notes are on the crystal's structure and ground state.", "In a wide-gap oxide of Ti, V, Nb, Ta, Mo or W, the gap in r²SCAN is typically 0 to 15% below the measured edge of absorption, by our tests."], "caution": "Some of these results are doubtful; see the notes after them.", "structure": {"cell": {"a": 22.633, "b": 3.804, "c": 14.943, "beta": 118.55}, "sites": [["Cs", "4i", 0.0223, 0, 0.3344], ["Cs", "4i", 0.0915, 0, 0.0265], ["Ti", "4i", 0.2478, 0, 0.8637], ["Ti", "4i", 0.2805, 0, 0.6839], ["Ti", "4i", 0.3086, 0, 0.506], ["Ti", "4i", 0.3388, 0, 0.3298], ["Ti", "4i", 0.3655, 0, 0.1443], ["O", "4i", 0.1595, 0, 0.8598], ["O", "4i", 0.1888, 0, 0.6893], ["O", "4i", 0.2167, 0, 0.5168], ["O", "4i", 0.2448, 0, 0.346], ["O", "4i", 0.2717, 0, 0.1709], ["O", "4i", 0.3074, 0, 0.9927], ["O", "4i", 0.3188, 0, 0.8184], ["O", "4i", 0.3486, 0, 0.6458], ["O", "4i", 0.3768, 0, 0.4744], ["O", "4i", 0.4044, 0, 0.2992], ["O", "4i", 0.4415, 0, 0.1464]], "relaxed_in": "r²SCAN", "starting_structure": "a calculated one from the Materials Cloud three-dimensional crystals database, as copied in the data set Massive Atomic Diversity"}, "values": {"sites": {"Cs1": {"Vzz_1e21_V_per_m2": -7.78, "asymmetry": 0.04, "isotope": "133Cs", "quadrupole_coupling_size_MHz": 0.645, "highest_NQR_line_MHz": 0.138}, "Cs2": {"Vzz_1e21_V_per_m2": -10.8, "asymmetry": 0.93, "isotope": "133Cs", "quadrupole_coupling_size_MHz": 0.893, "highest_NQR_line_MHz": 0.174}, "Ti1": {"Vzz_1e21_V_per_m2": -2.72, "asymmetry": 0.64, "Vzz_axis": "at 27° to its shortest bond (to O)", "isotope": "49Ti", "quadrupole_coupling_size_MHz": 16.2, "highest_NQR_line_MHz": 3.33}, "Ti2": {"Vzz_1e21_V_per_m2": -4.7, "asymmetry": 0.33, "Vzz_axis": "along c", "isotope": "49Ti", "quadrupole_coupling_size_MHz": 28.1, "highest_NQR_line_MHz": 5.95}, "Ti3": {"Vzz_1e21_V_per_m2": -4.0, "asymmetry": 0.18, "Vzz_axis": "at 39° to its shortest bond (to O)", "isotope": "49Ti", "quadrupole_coupling_size_MHz": 23.9, "highest_NQR_line_MHz": 5.11}, "Ti4": {"Vzz_1e21_V_per_m2": -4.54, "asymmetry": 0.51, "Vzz_axis": "at 24° to its shortest bond (to O)", "isotope": "49Ti", "quadrupole_coupling_size_MHz": 27.1, "highest_NQR_line_MHz": 5.65}, "Ti5": {"Vzz_1e21_V_per_m2": -2.67, "asymmetry": 0.97, "Vzz_axis": "towards a neighbouring O", "isotope": "49Ti", "quadrupole_coupling_size_MHz": 15.9, "highest_NQR_line_MHz": 3.07}, "O1": {"Vzz_1e21_V_per_m2": -2.87, "asymmetry": 0.62, "isotope": "17O", "quadrupole_coupling_size_MHz": 1.78, "highest_NQR_line_MHz": 0.501}, "O2": {"Vzz_1e21_V_per_m2": 2.34, "asymmetry": 0.27, "isotope": "17O", "quadrupole_coupling_size_MHz": 1.45, "highest_NQR_line_MHz": 0.429}, "O3": {"Vzz_1e21_V_per_m2": 2.36, "asymmetry": 0.26, "isotope": "17O", "quadrupole_coupling_size_MHz": 1.46, "highest_NQR_line_MHz": 0.432}, "O4": {"Vzz_1e21_V_per_m2": 2.39, "asymmetry": 0.26, "isotope": "17O", "quadrupole_coupling_size_MHz": 1.48, "highest_NQR_line_MHz": 0.437}, "O5": {"Vzz_1e21_V_per_m2": 1.76, "asymmetry": 0.83, "isotope": "17O", "quadrupole_coupling_size_MHz": 1.09, "highest_NQR_line_MHz": 0.297}, "O6": {"Vzz_1e21_V_per_m2": 1.26, "asymmetry": 0.53, "isotope": "17O", "quadrupole_coupling_size_MHz": 0.781, "highest_NQR_line_MHz": 0.223}, "O7": {"Vzz_1e21_V_per_m2": -1.74, "asymmetry": 0.75, "isotope": "17O", "quadrupole_coupling_size_MHz": 1.08, "highest_NQR_line_MHz": 0.298}, "O8": {"Vzz_1e21_V_per_m2": -0.76, "asymmetry": 0.14, "isotope": "17O", "quadrupole_coupling_size_MHz": 0.469, "highest_NQR_line_MHz": 0.14}, "O9": {"Vzz_1e21_V_per_m2": -0.93, "asymmetry": 0.35, "isotope": "17O", "quadrupole_coupling_size_MHz": 0.575, "highest_NQR_line_MHz": 0.169}, "O10": {"Vzz_1e21_V_per_m2": -1.65, "asymmetry": 0.89, "isotope": "17O", "quadrupole_coupling_size_MHz": 1.02, "highest_NQR_line_MHz": 0.275}, "O11": {"Vzz_1e21_V_per_m2": -1.93, "asymmetry": 0.11, "isotope": "17O", "quadrupole_coupling_size_MHz": 1.19, "highest_NQR_line_MHz": 0.358}}}, "ground_state": {"method": "r²SCAN", "program": "dft", "energy_above_hull_meV_per_atom": 0, "magnetic_order": "none"}, "notes_on_the_results": {"notes": ["Where the asymmetry is near 1, Vzz's sign and axis say little."]}, "run_times": {"this_property": ["r²SCAN single point with electric field gradients (36 atoms, 80 k-points): 22 s on 16 vCPUs (AMD EPYC)."]}}